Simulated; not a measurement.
{"formula": "Rb4AuI2Cl", "space_group": "P2/m", "property": "band gap", "method": {"name": "HSE06, without phonons or spin–orbit coupling, but for the values that name the coupling", "program": "dft", "known_error": "In our tests on 150 semiconductors to which it gave 1 to 4 eV, HSE06 missed the measured gap by 0.3 eV on average, and was up to about 1 eV too narrow in ionic ones."}, "notes": ["The change that spin–orbit coupling makes to the gap is from HSE06 made self-consistent with it.", "In our tests on 16 gaps under 4 eV, HSE06 with the coupling was 0.2 eV narrower than measured on average, and it can be 1 eV narrower in an ionic crystal.", "Coordinates of k are in the reciprocal axes of the conventional cell."], "structure": {"cell": {"a": 8.555, "b": 4.943, "c": 8.595, "beta": 109.41}, "sites": [["Rb", "2m", 0.2246, 0, 0.7352], ["Rb", "2n", 0.2287, 0.5, 0.2499], ["Au", "1a", 0, 0, 0], ["I", "1e", 0.5, 0.5, 0], ["I", "1g", 0.5, 0, 0.5], ["Cl", "1f", 0, 0.5, 0.5]], "relaxed_in": "r²SCAN+rVV10", "starting_structure": "a calculated one from the Alexandria database"}, "values": {"band_gap_eV": 3.96, "gap_type": "direct", "valence_top_at": "zone-boundary point k = (0, 0.5, 0.5)", "conduction_bottom_at": "zone-boundary point k = (0, 0.5, 0.5)", "least_direct_gap_eV": 3.96, "band_gap_with_spin_orbit_eV": 3.89, "least_direct_gap_with_spin_orbit_eV": 3.89}, "ground_state": {"method": "r²SCAN+rVV10", "program": "dft", "energy_above_hull_meV_per_atom": 42, "band_gap_eV": 3.67, "band_gap_with_spin_orbit_eV": 3.49, "magnetic_order": "none"}, "notes_on_the_results": {"notes": ["The conduction bands are as low at a point near k = (0.05, 0.5, 0.2), to within 0.01 eV."]}, "run_times": {"this_property": ["HSE06 single point with band energies, 2 runs (8 atoms): 14 s (16 k-points, bands at 3 k-points) and 15 s (12 k-points, bands at 4 k-points) on 16 vCPUs.", "HSE06+SOC single point with band energies (8 atoms, 12 k-points, bands at 4 k-points): 70 s on 16 vCPUs (Intel Xeon).", "Together these used 26 vCPU-minutes."]}}